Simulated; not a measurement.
{"formula": "In3SCl7", "space_group": "P3m1", "property": "one free layer's structure and bands, and the energy to peel it off the crystal", "method": {"name": "r²SCAN+rVV10, with HSE06 for the gap that is marked so", "program": "dft", "known_error": "In our tests its exfoliation energies lay within the wide scatter of measurements for three crystals and 35% under the one measurement for a fourth, the gaps of 11 monolayers were on average a fifth narrower than tunnelling spectra give on a substrate (which itself narrows them), and the ionisation energies of three dichalcogenides were within 0.15 eV of the usual values on a substrate, so that with the narrow gaps their affinities came out 0.4 to 0.6 eV too large, while wide-gap BN's ionisation energy was 1.5 eV too small. Those tests were all without HSE06."}, "notes": ["The layer is polar, so its ionisation energies and affinities are for its lower face and then its upper one, by the heights in its structure.", "The layer's values leave out spin–orbit coupling.", "The shortest contact between the crystal's layers is S–Cl.", "The layer was relaxed with about 14 Å of vacuum between its images, keeping its symmetry, and wasn't tested for distortions or unstable vibrations. Its cell is converged to about 0.3% by its stress, with any steps made between relaxations in fixed cells.", "The space group and the ground state are the bulk crystal's, as are the sizes of the errors in the later notes, though their warnings about the method hold for the layer too.", "The remaining notes are on the crystal's structure and ground state.", "The gap of a halide in r²SCAN+rVV10 is typically 25 to 35% too narrow, by our tests."], "caution": "Some of these results are doubtful; see the notes after them.", "values": {"exfoliation_energy_meV_per_Å2": 11.6, "exfoliation_energy_meV_per_atom": 50, "layer_band_gap_eV": 3.86, "layer_gap_is_direct": true, "layer_valence_top_at": "Γ", "layer_conduction_bottom_at": "Γ", "layer_band_gap_hse06_eV": 4.49, "layer_ionisation_energy_eV": [8.05, 8.01], "layer_electron_affinity_eV": [4.19, 4.14], "layer_step_in_vacuum_level_eV": 0.04, "layer_magnetic_order": "none", "layer_thickness_between_outermost_nuclei_Å": 2.98, "layer_strain_when_freed_percent": 0.0, "layer_spacing_in_the_crystal_Å": 5.91, "shortest_contact_between_layers_Å": 3.62}, "structure": {"free_layer": {"layer_group_in_its_standard_setting": "p3m1", "cell": {"a": 7.41, "b": 7.41, "gamma": 120.0}, "columns": ["element", "x", "y", "height_Å"], "atoms": [["In", 0.1745, 0.3491, -0.029], ["In", 0.1745, 0.8255, -0.029], ["In", 0.6509, 0.8255, -0.029], ["S", 0.3333, 0.6667, -1.49], ["Cl", 0.3227, 0.1614, -1.345], ["Cl", 0.8386, 0.1614, -1.345], ["Cl", 0.8386, 0.6773, -1.345], ["Cl", 0.0, 0.0, 1.462], ["Cl", 0.0097, 0.5049, 1.49], ["Cl", 0.4951, 0.5049, 1.49], ["Cl", 0.4951, 0.9903, 1.49]], "relaxed_in": "r²SCAN+rVV10"}, "bulk_crystal": {"cell": {"a": 7.41, "c": 5.912}, "sites": [["In", "3d", 0.159, 0.841, 0], ["S", "1a", 0, 0, 0.2445], ["Cl", "1b", "1/3", "2/3", 0.7498], ["Cl", "3d", 0.4949, 0.5051, 0.2246], ["Cl", "3d", 0.8366, 0.1634, 0.7444]], "relaxed_in": "r²SCAN+rVV10", "starting_structure": "a calculated one, made by putting other elements into a structure from the Materials Project or the Crystallography Open Database and relaxing it with the learned potential PET-OMat"}}, "ground_state": {"method": "r²SCAN+rVV10", "program": "dft", "energy_above_hull_meV_per_atom": 17, "magnetic_order": "none"}, "notes_on_the_results": {"notes": ["Where the edges lie is less sure than the gap, since other valleys may come close.", "In HSE06, by the DFT code, at the same positions and without spin–orbit coupling or a dipole correction, the layer's gap is 4.49 eV, direct or nearly so. The crystal's gap in HSE06 is 3.96 eV."]}, "run_times": {"this_property": ["r²SCAN+rVV10 single point, 8 runs (11 atoms): from 7 s to 14 s (both of those: 45 k-points) on 4 vCPUs, summing to 77 s.", "r²SCAN+rVV10 relaxation in a fixed cell, 2 runs (11 atoms, 9 k-points, cell with vacuum): 12 s (4 steps) and 16 s (6 steps) on 4 vCPUs (AMD EPYC).", "r²SCAN+rVV10 single point with band energies, 2 runs (11 atoms, 9 k-points, cell with vacuum): 30 s (bands at 14 k-points) and 34 s (bands at 6 k-points) on 4 vCPUs (Intel Xeon).", "HSE06 single point with band energies, 2 runs (11 atoms, bands at 1 k-point): 14 s (36 k-points) and 20 s (9 k-points, cell with vacuum) on 16 vCPUs (AMD EPYC).", "Together these used 20 vCPU-minutes."]}}